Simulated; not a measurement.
{"formula": "Lu3Ru2Hg", "space_group": "P4/mmm", "property": "relaxed structure and formation energy", "method": {"name": "r²SCAN", "program": "our DFT code", "known_error": "On alloys and other crystals with few anions or none in our tests, it missed measured formation enthalpies by 0.05 eV per atom and volumes by 1.5% on average. Its competing phases and elements may have used any of our builds. Put on one zero, their energies agreed within 0.13 meV per atom in nine of ten, but about one magnetic run in fifty ended in another state."}, "notes": ["A learned potential took the relaxation's first steps, and DFT finished it. No distortion of lower symmetry was looked for, except any that an order of spins or orbitals brings, so the crystal may be unstable against one.", "The values with spin–orbit coupling rest on a further run, with no atom moved. All the others leave it out. In our tests on six compounds, our DFT code and VASP differed by 0.01 eV per atom on average in the coupling's effect on the formation energy.", "The hull is built from a list of measured and predicted phases of these elements, in the same method. Most of those were relaxed by a learned potential and then loosely by DFT, which in a few left the potential's cell as it was.", "In our tests the cohesive energies of 22 transition metals missed by 0.4 eV per atom on average, and a compound carries its elements' errors in proportion.", "The states at the Fermi level are averaged over about 0.1 eV.", "A label such as Lu1 counts that element's sites, in the structure's order.", "Our list of phases has no other structure of this formula, so none was compared."], "structure": {"cell": {"a": 3.361, "c": 10.638}, "sites": [["Lu", "1a", 0, 0, 0], ["Lu", "2g", 0, 0, 0.3041], ["Ru", "2h", 0.5, 0.5, 0.159], ["Hg", "1d", 0.5, 0.5, 0.5]], "relaxed_in": "r²SCAN", "before_relaxation": {"source": "a calculated one from the Open Quantum Materials Database", "space_group": "P4/mmm", "cell": {"a": 3.374, "c": 10.772}, "sites": [["Lu", "1a", 0, 0, 0], ["Lu", "2g", 0, 0, 0.3026], ["Ru", "2h", 0.5, 0.5, 0.1587], ["Hg", "1d", 0.5, 0.5, 0.5]]}}, "values": {"formation_energy_eV_per_atom": -0.549, "energy_above_hull_meV_per_atom": 0, "cohesive_energy_eV_per_atom": 4.89, "band_gap_eV": 0.0, "states_at_fermi_level_per_eV_per_atom": 0.55, "unenhanced_sommerfeld_coefficient_mJ_per_K2_per_mol_of_atoms": 1.3, "density_g_per_cm3": 12.82, "volume_Å3_per_atom": 20.03, "magnetic_order": "none", "formation_energy_with_spin_orbit_eV_per_atom": -0.574, "band_gap_with_spin_orbit_eV": 0.0, "states_at_fermi_level_with_spin_orbit_per_eV_per_atom": 0.54, "dimensions_of_bonding": 3, "is_polar": false, "nearest_neighbours_Å": {"Lu–Ru": 2.83, "Lu–Hg": 3.16}, "neighbours": {"Lu1": "8 Ru at 2.92 Å and 6 Lu (2 at 3.23 and 4 at 3.36 Å)", "Lu2": "4 Ru at 2.83 Å, 4 Hg at 3.16 Å and 5 Lu (1 at 3.23 and 4 at 3.36 Å)", "Ru": "8 Lu (4 at 2.83 and 4 at 2.92 Å) and 5 Ru (4 at 3.36 and 1 at 3.38 Å)", "Hg": "8 Lu at 3.16 Å and 4 Hg at 3.36 Å"}, "shortest_distances_of_other_pairs_Å": {"Ru–Hg": 3.63}, "lowest_mixture_of_other_formulas": [{"formula": "Lu5Ru4Hg", "space_group": "P4/mmm", "share_of_atoms": 0.556, "formation_energy_eV_per_atom": -0.509, "structure_is_by_analogy": true}, {"formula": "Lu2RuHg", "space_group": "P4/mmm", "share_of_atoms": 0.444, "formation_energy_eV_per_atom": -0.579, "structure_is_from": "Alexandria"}], "energy_above_that_mixture_meV_per_atom": -9}, "notes_on_the_results": {"notes": ["The formation energy is relative to hcp Lu (ferromagnetic in r²SCAN, unlike the real metal; the moments lower that metal by about 25 meV per Lu atom), hcp Ru and solid Hg.", "The relaxed crystal is itself among the listed phases, one from OQMD.", "No lower state came from starting with parallel or opposed spins."]}, "run_times": {"relaxation_and_ground_state": ["The learned potential PET-MAD, first guess at the structure, which DFT may not use (6 atoms): 17 s on 4 vCPUs (AMD EPYC).", "Our DFT code, r²SCAN single point, 11 runs: from 7 s (6 atoms, 256 k-points, light settings) to 23 s (12 atoms, 128 k-points, spin-polarised, light settings) on 4 vCPUs (Intel Xeon), summing to 2.7 min.", "Our DFT code, r²SCAN relaxation (6 atoms, 324 k-points, 5 steps): 20 s on 4 vCPUs (Intel Xeon).", "Our DFT code, r²SCAN relaxation (6 atoms, 726 k-points, 5 steps): 15 s on 16 vCPUs (Intel Xeon).", "Our DFT code, r²SCAN single point with band energies (6 atoms, 384 k-points, bands at 196 k-points): 16 s on 4 vCPUs (Intel Xeon).", "Our DFT code, r²SCAN single point with density of states (6 atoms, 144 k-points, 1,152-point k-mesh for the density of states): 14 s on 4 vCPUs (Intel Xeon).", "Our DFT code, r²SCAN+SOC single point with density of states (6 atoms, 144 k-points, 1,152-point k-mesh for the density of states): 19 s on 16 vCPUs (Intel Xeon).", "Together these used 24 vCPU-minutes."]}}